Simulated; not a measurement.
{"formula": "Sr4P", "space_group": "Fdd2", "property": "magnetic moments under pressure", "method": {"name": "r²SCAN+rVV10, from cells of slightly less and more volume with the shape and atoms relaxed, at 0 K", "program": "dft", "known_error": "In our tests of r²SCAN on three strongly magnetic metals, the net moment's fall with pressure was within 12% of the measured one in two of them, but three times too small in YFe₂, and in 29 crystals whose d ln m/d ln V was 1 or more, another meta-GGA found no magnetic order in half, and typically differed by a factor of two in the rest."}, "caution": "The crystal's structure or ground state is in some doubt; see the notes after the results.", "values": {"log_moment_slope_with_log_volume": -0.69, "hydrostatic_bulk_modulus_GPa": 18.6}, "structure": {"cell": {"a": 14.376, "b": 14.591, "c": 8.613}, "sites": [["Sr", "16b", 0.1231, 0.0876, 0], ["Sr", "16b", 0.1198, 0.0862, 0.4943], ["P", "8a", 0, 0, 0.236]], "relaxed_in": "r²SCAN+rVV10", "starting_structure": "a calculated one from the Alexandria database"}, "ground_state": {"method": "r²SCAN+rVV10", "program": "dft", "energy_above_hull_meV_per_atom": 65, "magnetic_order": "ferromagnetic", "kind_of_order_is_decided_in_this_method": false}, "notes_on_the_results": {"notes": ["With 2% less and more volume (steps of 0.02 in ln V), and the shape and atoms relaxed, in the same magnetic order, the pressure changes by +0.38 and −0.36 GPa, which is a bulk modulus of 18.6 GPa. Each 1% of volume changes a by 0.31%, b by 0.33% and c by 0.36%.", "The integral of the spin density's size, which is 0.41 μB per atom, changes by +1.43% when squeezed and by −1.34% when stretched, so d ln m/d ln V is −0.69. The net moment changes by +0.006 and −0.008 μB per formula unit.", "The remaining notes are on the crystal's structure and ground state.", "DFT often gives a metal weak moments that the real one lacks, so this one's may not be real.", "The ground state's bands, in r²SCAN+rVV10, touch or overlap only slightly, and that functional can close a real gap."]}, "run_times": {"this_property": ["r²SCAN+rVV10 relaxation in a fixed cell, 8 runs (10 atoms, 6×6×6 k-mesh, spin-polarised): from 51 s (1 step) to 4.8 min (3 steps) on 16 vCPUs (Intel Xeon), summing to 16 min."]}}